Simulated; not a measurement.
{"material": "amorphous As₃₂Si₂₅Te₄₃", "nominal_atomic_percent": {"As": 32.0, "Si": 25.0, "Te": 43.0}, "how_its_cells_were_made": "A learned potential (a NEP) cooled 6 melts of about 100 atoms (starting temperature 1200 K) at 0.7 K/ps, under 0.3 GPa, and another, PET-MAD, annealed them. VASP, in r²SCAN+rVV10 without spin, then relaxed each glass's atoms and volume at 0 K. The melts were cooled under a load, which was chosen to bring six trial glasses near their measured densities. So fast a quench leaves more disorder than a real glass has, and the composition may really crystallise or unmix.", "cell": "Number 5 of 6. One cell's values scatter about the glass's.", "atoms_in_the_cell": {"As": 32, "Si": 25, "Te": 43}, "structure": {"method": "A learned potential's quench, last relaxed in r²SCAN+rVV10 by our DFT code.", "cubic_cell_side_angstrom": 14.691, "positions_angstrom": {"As": [[11.81, 13.78, 12.07], [11.77, 1.38, 6.68], [9.64, 4.92, 13.11], [13.45, 9.63, 10.36], [5.59, 8.99, 8.7], [5.62, 9.48, 12.35], [6.71, 9.69, 4.29], [4.6, 6.72, 8.18], [9.35, 0.93, 13.86], [6.55, 7.26, 4.76], [11.02, 6.32, 1.29], [0.35, 13.99, 14.03], [1.37, 7.65, 8.79], [9.05, 4.61, 10.71], [12.91, 6.85, 7.2], [14.5, 13.65, 9.39], [10.34, 8.46, 4.35], [11.76, 9.72, 0.66], [4.93, 12.53, 1.87], [7.94, 6.63, 13.75], [11.09, 13.89, 14.48], [5.73, 9.5, 2.02], [3.46, 2.22, 8.21], [2.78, 0.88, 10.15], [4.86, 4.18, 11.37], [9.65, 13.21, 10.97], [10.63, 6.52, 10.29], [11.54, 10.35, 5.33], [12.04, 3.67, 5.71], [9.47, 5.53, 3.1], [2.29, 7.53, 11.07], [3.34, 9.66, 2.69]], "Si": [[2.84, 5.22, 10.67], [10.37, 10.18, 7.4], [11.09, 3.76, 3.51], [3.26, 2.47, 11.9], [4.47, 7.53, 5.96], [9.21, 13.42, 5.3], [11.82, 8.22, 2.52], [4.04, 9.15, 10.55], [3.06, 13.95, 2.34], [2.95, 9.83, 0.34], [13.1, 0.53, 0.19], [0.1, 12.15, 0.87], [13.74, 7.47, 9.32], [5.37, 3.21, 9.29], [2.11, 0.47, 0.53], [8.32, 3.71, 2.04], [8.8, 9.81, 3.19], [3.13, 7.25, 2.63], [11.58, 10.69, 9.34], [13.24, 8.83, 5.89], [10.63, 6.48, 7.88], [0.71, 9.91, 9.0], [14.18, 1.44, 6.99], [11.0, 1.32, 12.2], [6.11, 0.95, 3.72]], "Te": [[0.34, 10.49, 6.56], [6.42, 4.9, 7.72], [3.74, 0.47, 4.46], [9.69, 4.42, 6.76], [7.01, 1.38, 9.87], [7.95, 13.61, 12.94], [9.77, 10.6, 11.13], [2.53, 11.21, 10.25], [13.03, 5.48, 10.7], [4.96, 14.16, 9.9], [6.1, 3.45, 3.28], [7.54, 0.57, 5.81], [5.69, 6.82, 2.24], [9.12, 9.66, 0.64], [14.09, 8.07, 3.61], [8.96, 12.32, 3.02], [12.02, 13.09, 8.63], [1.33, 4.04, 12.36], [12.55, 11.83, 2.0], [1.88, 6.22, 0.83], [2.6, 6.27, 4.88], [1.17, 12.5, 3.13], [1.2, 2.58, 1.52], [9.84, 1.76, 2.52], [4.09, 9.92, 6.76], [7.06, 7.4, 11.44], [13.68, 1.26, 2.59], [0.85, 14.03, 6.98], [0.52, 9.92, 14.4], [2.05, 4.41, 8.34], [8.63, 12.06, 7.35], [12.89, 4.6, 2.0], [7.46, 3.92, 14.23], [3.96, 12.01, 14.15], [14.12, 1.56, 9.6], [10.53, 2.54, 10.01], [12.71, 2.62, 13.51], [6.55, 14.58, 1.47], [0.49, 3.02, 5.45], [8.81, 8.22, 7.6], [4.14, 1.28, 13.93], [4.08, 7.82, 13.91], [11.6, 14.23, 4.84]]}}, "density": {"method": "The volume that VASP's r²SCAN+rVV10 gave after the learned potential's quench.", "known_error": "It was about 4% under the measured density in 32 chalcogenide glasses and films.", "g_per_cm3": 4.5}, "thermal_conductivity": {"method": "Calculated by the harmonic theory of Allen and Feldman, in r²SCAN+rVV10 without spin, by our plane-wave PAW DFT code. That relaxed the cell's atoms again at its volume, to 0.003 eV/Å, and found its force constants by perturbation theory, at 300 eV and Γ. They were interpolated to 4×4×4 wavevectors, with the long-ranged forces of the Born charges. A mode's diffusivity sums its couplings to the others by the heat flux, and we gave that sum's delta function a Gaussian's standard deviation of 0.41 meV, which is four spacings of the lower half of the modes. The modes have Bose–Einstein statistics, and the structure is frozen at every temperature. Anharmonicity, the long free paths of sound waves, any electrons' heat and a film's interfaces are left out.", "known_error": "It usually reads low, and it failed its check on changes. For about 35 chalcogenide glasses and films at room temperature, it gave a median of about 0.75 of the measured value, and 0.6 to 1.15 for eight in ten. Most bulk selenides read about 0.7, as did Ge₂Sb₂Te₅, the best-measured film, while one laboratory's films and two Te-rich glasses mostly read high. It followed the changes among bulk Ge–Ga–Se glasses, but among like tellurides it did worse than assuming none. Other temperatures are unchecked, and many such glasses soften or crystallise below 600 K.", "at_300_k_w_per_m_k": 0.125, "along_x_y_and_z_at_300_k_w_per_m_k": [0.131, 0.129, 0.114], "by_temperature_w_per_m_k": {"100 K": 0.113, "150 K": 0.119, "200 K": 0.122, "250 K": 0.124, "300 K": 0.125, "400 K": 0.126, "500 K": 0.126, "600 K": 0.126}}, "dielectric_response": {"method": "Perturbation theory in r²SCAN+rVV10 by our DFT code, on one shifted k-point, with the ions' part from the harmonic modes at Γ. One soft mode can dominate that part in a cell.", "known_error": "These weren't checked against measurements, and defect levels in a quenched cell's gap can inflate them. In 99 chalcogenide cells the electronic constant was a median 6% above that of a method in VASP, and the static one 9%. In this cell, the program warned that the k-points may be too few for this response.", "electronic_dielectric_constant": 10.0, "static_dielectric_constant": 12.5, "mean_born_charges_e": {"As": -0.12, "Si": 1.72, "Te": -0.91}}, "run_times": ["r²SCAN+rVV10 relaxation, perturbation theory with a field and Allen–Feldman sums in our DFT code (100 atoms): 968 s on 16 vCPUs (AMD EPYC)."]}